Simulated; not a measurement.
{"formula": "Mo2Se3S", "space_group": "P3m1", "property": "effective masses", "method": {"name": "r²SCAN+rVV10 without spin–orbit coupling or phonons, as the bare bands' conductivity masses, averaged over each edge's carriers at 300 K", "program": "The DFT code and BoltzTraP2 26.3.1", "known_error": "In our tests against HSE06 with spin–orbit coupling, r²SCAN's mean masses were 8% off for the electrons of 12 semiconductors and 13% off for the holes of nine, which were mostly too light."}, "notes": ["A carrier's mass is the harmonic mean over directions.", "The distance to the next band is the least at one k-point, among the states within 0.1 eV of the edge."], "caution": "The crystal's structure or ground state is in some doubt; see the notes after the results.", "structure": {"cell": {"a": 3.271, "c": 12.923}, "sites": [["Mo", "1a", 0, 0, 0], ["Mo", "1b", "1/3", "2/3", 0.4902], ["Se", "1a", 0, 0, 0.361], ["Se", "1a", 0, 0, 0.6193], ["Se", "1b", "1/3", "2/3", 0.8699], ["S", "1b", "1/3", "2/3", 0.117]], "relaxed_in": "r²SCAN+rVV10", "starting_structure": "a calculated one from the Open Quantum Materials Database"}, "values": {"electron_mass_mₑ": 0.75, "electron_masses_by_direction_mₑ": {"in the ab plane": 0.51, "along c": 9.4}, "electron_density_of_states_mass_mₑ": 2.3, "effective_density_of_conduction_states_at_300_K_per_cm3": 8.6e+19, "conduction_bottom_at": "K", "distance_to_the_next_conduction_band_eV": 0.45, "hole_mass_mₑ": 0.96, "hole_masses_by_direction_mₑ": {"in the ab plane": 0.8, "along c": 1.6}, "hole_density_of_states_mass_mₑ": 0.96, "effective_density_of_valence_states_at_300_K_per_cm3": 2.4e+19, "valence_top_at": "Γ", "distance_to_the_next_valence_band_eV": 0.37}, "ground_state": {"method": "r²SCAN+rVV10", "program": "dft", "energy_above_hull_meV_per_atom": 7, "magnetic_order": "none"}, "notes_on_the_results": {"notes": ["The remaining notes are on the crystal's structure and ground state.", "At its size, the gap in r²SCAN+rVV10 is typically 20 to 40% too narrow, by our tests, and can be under half the real one."]}, "run_times": {"this_property": ["r²SCAN+rVV10 single point with band energies, 3 runs (6 atoms, 225 k-points): from 8 s (bands at 1 k-point) to 17 s (bands at 133 k-points) on 4 vCPUs (AMD EPYC), summing to 34 s.", "r²SCAN+rVV10 single point with band energies, 3 runs (6 atoms, 225 k-points): from 10 s to 11 s (both of those: bands at 320 k-points) on 16 vCPUs (AMD EPYC), summing to 32 s.", "BoltzTraP2, band interpolation and Boltzmann transport (6 atoms, 4 bands, 446 irreducible k-points): 8 s on 4 vCPUs (Intel Xeon).", "Together these used 11 vCPU-minutes."]}}